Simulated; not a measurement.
{"formula": "SrVO2(PO4)", "space_group": "P2_1/c", "property": "dielectric response", "method": {"name": "r²SCAN perturbation theory, at 0 K", "program": "dft", "known_error": "In our tests against measurements, in r²SCAN, electronic permittivities under 5, in transition metals' compounds, were typically 10% off (4 crystals), and static ones under 20 were 4% off (85, mostly measured at room temperature)."}, "notes": ["The indices and the reflectance, at normal incidence, hold well below the gap and above the vibrations, and the polarisability is by Clausius and Mossotti's relation. A single permittivity is a mean over directions, and the single index and the reflectance follow from the mean electronic permittivity. The principal indices are listed lowest first, and the birefringence is their spread.", "Tensors have x along a and y in the plane of a and b, and a Born tensor is that of the atom at its site's listed position, with a row for each direction of the field. An element's sites are numbered in the structure's order.", "The listed frequencies are harmonic, at Γ and transverse, with each degenerate set given once. Stability away from Γ wasn't calculated.", "The remaining notes are on the crystal's structure and ground state.", "In our tests on thirteen oxides of pentavalent V, the gap in r²SCAN was from 13% narrower than the measured one to 30% wider, and more often wider."], "structure": {"cell": {"a": 5.492, "b": 9.799, "c": 8.493, "beta": 91.08}, "sites": [["Sr", "4e", 0.1468, 0.1875, 0.425], ["V", "4e", 0.338, 0.59, 0.4116], ["P", "4e", 0.3362, 0.608, 0.7851], ["O", "4e", 0.0819, 0.6349, 0.3293], ["O", "4e", 0.1185, 0.5781, 0.8851], ["O", "4e", 0.257, 0.6617, 0.6182], ["O", "4e", 0.3106, 0.0735, 0.9672], ["O", "4e", 0.4739, 0.0311, 0.2702], ["O", "4e", 0.4924, 0.2169, 0.6411]], "relaxed_in": "r²SCAN", "starting_structure": "a measured one from the Crystallography Open Database"}, "values": {"static_permittivity": 12.4, "electronic_permittivity": 3.46, "ionic_permittivity": 8.98, "refractive_index": 1.86, "principal_refractive_indices": [1.795, 1.881, 1.902], "birefringence": 0.107, "reflectance_below_the_gap": 0.09, "electronic_polarisability_Å3_per_formula_unit": 12.3, "static_permittivity_tensor": [[8.84, 0, -0.95], [0, 16.8, 0], [-0.95, 0, 11.7]], "electronic_permittivity_tensor": [[3.23, 0, -0.04], [0, 3.62, 0], [-0.04, 0, 3.53]], "born_charges_e": [{"site": "Sr", "mean": 2.81, "tensor": [[2.86, -0.07, 0.05], [0.12, 2.93, 0.52], [-0.06, 0.22, 2.65]]}, {"site": "V", "mean": 4.23, "tensor": [[3.4, -0.95, -0.12], [-1.47, 4.77, -0.27], [-0.09, -0.68, 4.51]]}, {"site": "P", "mean": 3.78, "tensor": [[3.09, 0.12, -0.3], [0.56, 3.99, 1.09], [0.09, 0.95, 4.26]]}, {"site": "O1", "mean": -1.61, "tensor": [[-2.19, 0.67, -0.82], [0.95, -1.15, 0.55], [-0.94, 0.51, -1.48]]}, {"site": "O2", "mean": -1.81, "tensor": [[-1.89, -0.3, 0.7], [-0.07, -1.64, -0.07], [0.82, -0.18, -1.91]]}, {"site": "O3", "mean": -1.88, "tensor": [[-1.09, 0.18, 0.11], [0.27, -1.28, -0.72], [-0.02, -0.19, -3.27]]}, {"site": "O4", "mean": -1.64, "tensor": [[-1.12, -0.02, -0.18], [-0.25, -2.7, -0.48], [-0.26, -0.59, -1.11]]}, {"site": "O5", "mean": -1.86, "tensor": [[-1.59, -0.56, 0.75], [-0.68, -2.08, 0.55], [0.84, 0.65, -1.9]]}, {"site": "O6", "mean": -2.02, "tensor": [[-1.48, 0.2, -0.19], [0.34, -2.84, 0.84], [-0.38, 1.07, -1.74]]}], "infrared_active_frequencies_cm-1": [61, 91, 104, 122, 126, 139, 144, 147, 149, 170, 188, 200, 208, 228, 234, 234, 260, 268, 277, 305, 306, 310, 320, 341, 347, 376, 381, 414, 433, 464, 466, 509, 512, 540, 546, 572, 574, 632, 633, 825, 841, 917, 918, 941, 951, 960, 961, 1011, 1044, 1115, 1115], "permittivity_that_each_adds": [1.25, 0.33, 0.02, 0.0, 1.37, 0.05, 0.57, 0.61, 1.06, 0.11, 0.23, 0.1, 0.03, 0.48, 0.38, 0.05, 0.03, 0.02, 0.27, 0.01, 0.08, 0.04, 0.06, 0.02, 0.0, 0.12, 0.42, 0.1, 0.0, 0.0, 0.02, 0.04, 0.01, 0.04, 0.01, 0.09, 0.02, 0.11, 0.01, 0.18, 0.03, 0.18, 0.05, 0.1, 0.05, 0.05, 0.05, 0.0, 0.03, 0.07, 0.01], "other_optical_frequencies_cm-1": [62, 79, 98, 113, 115, 122, 133, 141, 147, 159, 165, 176, 200, 206, 212, 222, 240, 248, 264, 273, 281, 283, 291, 306, 307, 334, 343, 367, 377, 379, 399, 431, 451, 469, 492, 493, 542, 547, 571, 585, 652, 661, 842, 845, 909, 913, 925, 942, 963, 972, 988, 1056, 1141, 1143], "highest_polar_longitudinal_frequency_cm-1": 1168}, "ground_state": {"method": "r²SCAN", "program": "dft", "energy_above_hull_meV_per_atom": 0, "magnetic_order": "none"}, "notes_on_the_results": {"notes": ["Of the 8.98 that the ions add to the mean permittivity, 1.37 comes from the vibration at 126 cm⁻¹ (kinetic energy 64% Sr and 25% O), 1.25 from that at 61 cm⁻¹ (47% Sr, 34% O and 13% V) and 1.06 from that at 149 cm⁻¹ (49% Sr and 40% O). The polar vibrations' mean frequency, weighted by what each adds and taken over inverse squares, is 121 cm⁻¹.", "The lowest optical vibration's kinetic energy is 47% Sr, 34% O and 13% V, and the highest one's 61% O and 39% P.", "The structure's symmetry forbids piezoelectricity."]}, "run_times": {"this_property": ["r²SCAN DFPT Γ-point phonons, permittivity and Born charges with their ground state (36 atoms, 45 k-points, further k-points of its own for the field's response): 3.2 min on 16 vCPUs (AMD EPYC)."]}}